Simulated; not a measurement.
{"formula": "CrS2", "space_group": "P6_3/mmc", "property": "orbital make-up of the electronic states", "method": {"name": "r²SCAN+rVV10, with Löwdin's projections of the states", "program": "our DFT code", "known_error": "In our tests on 61 crystals, our DFT code and VASP agreed within 0.05 eV on a centre and 1 point on a share nine times in ten, but another choice of orbitals often changes a share by 10 to 60% of itself, and typically moves a centre by 0.1 eV, or by 0.3 for an early metal's d and 0.7 for a metal's p."}, "notes": ["Our DFT code projects the states on free atoms' orbitals, made orthogonal by Löwdin's method, and our own script averages over energy, so counts and shares are approximate.", "A shell's centre is the mean energy of the middle 80% of its filled states, over all its element's atoms, and its marks are the means around their 10% and 90% points. Its count includes its share of the bonds, so a formally empty shell has one too.", "Energies are from the valence-band top, and states are counted down to −17 eV. A shell may have gaps between its marks, so its centre is a mean and needn't be a level. Weight in a distant band can pull a mark far out, and the centre too.", "The shares of the highest filled and the lowest empty state are means over any states that are degenerate with them. Those within 0.3 eV can differ, since a flatter band nearby can outweigh that state.", "The rest of the states lies in shells that aren't named, such as most elements' outer s, or in no orbital, as between the atoms. Most metals' empty p shells aren't projected on, so their neighbours' counts and shares take in part of that weight.", "The remaining notes are on the crystal's structure and ground state.", "Without a U, the gap in r²SCAN+rVV10 of a compound with moments on an open d shell can be several times too narrow.", "r²SCAN+rVV10 can choose the wrong magnetic order, or give one to a crystal that really has none."], "caution": "The crystal's structure or ground state is in some doubt; see the notes after the results.", "structure": {"cell": {"a": 3.108, "c": 12.151}, "sites": [["Cr", "2c", "1/3", "2/3", 0.25], ["S", "4f", "1/3", "2/3", 0.6304]], "relaxed_in": "r²SCAN+rVV10", "starting_structure": "a guess, made by putting other elements into a known structure and scaling its cell"}, "values": {"filled_shells": {"Cr 3d": {"electrons_per_atom": 5.0, "centre_eV": -2.36, "lower_mark_eV": -6.7, "upper_mark_eV": -0.4}, "S 3p": {"electrons_per_atom": 4.3, "centre_eV": -3.12, "lower_mark_eV": -5.5, "upper_mark_eV": -1.0}}, "shares_within_0.3_eV_of_the_valence_band_top_percent": {"Cr 3d": 63, "S 3p": 33, "the rest": 4}, "shares_within_0.3_eV_of_the_conduction_band_bottom_percent": {"Cr 3d": 64, "S 3p": 32, "the rest": 4}, "shares_of_the_highest_filled_state_percent": {"Cr 3d": 65, "S 3p": 32, "the rest": 3}, "shares_of_the_lowest_empty_state_percent": {"Cr 3d": 65, "S 3p": 31, "the rest": 4}}, "ground_state": {"method": "r²SCAN+rVV10", "program": "our DFT code", "energy_above_hull_meV_per_atom": 177, "magnetic_order": "antiferromagnetic"}, "notes_on_the_results": {"notes": ["The remaining notes are on the crystal's structure and ground state.", "Another structure of this formula, one from the Materials Project in space group P-3m1, lies 56 meV per atom below the crystal.", "A non-collinear magnetic order, of which none was calculated, is likely to be lower.", "In its magnetic order, a distortion strains the crystal by up to 0.4%, which is averaged out in the structure that is given."]}, "run_times": {"this_property": ["Our DFT code, r²SCAN+rVV10 single point with density of states (24 atoms, 90 k-points, 495-point k-mesh for the density of states, spin-polarised): 78 s on 16 vCPUs (Intel Xeon)."]}}